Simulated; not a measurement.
{"formula": "CaPdTe", "space_group": "P6_3/mmc", "property": "Seebeck coefficient against doping and temperature", "of": {"carriers": "electrons"}, "method": {"name": "Boltzmann equation at a constant relaxation time, on HSE06's bands with spin–orbit coupling, as our own script fitted them to its levels and r²SCAN's", "program": "The DFT code and BoltzTraP2 26.3.1", "known_error": "In our tests on five undoped semimetals at 300 K, it had the wrong sign in two, and missed the measured coefficients by 8 to 79 μV/K, while it gave another, Fe₂VAl, a false gap of about 1 eV. In later tests with the DFT code on ScAs and WSi₂, whose bands overlap by over 1 eV, it had the right signs, and missed their small coefficients by up to 7 μV/K. In our tests on 16 doped crystals with gaps under 1 eV in r²SCAN, it missed 66 measured coefficients by 20 μV/K in the median, and nine in ten by under 70."}, "notes": ["BoltzTraP2 interpolated the bands from 68 k-points that symmetry leaves distinct, and misses further points near the edges by about 7 meV.", "Each mass is that of one parabolic band with as many electrons and the same conductivity or Seebeck coefficient. Those are of the electrons alone, and count the undoped crystal's own among them.", "The values without an axis are for grains of all orientations side by side.", "While one sign of carrier conducts, the coefficient depends on how the relaxation time changes with energy, and not on its length. The second set of values has scattering in proportion to the density of states, which in doped crystals missed measurements by more, nearly always falling short, and sometimes had the wrong sign.", "Doping only moves the Fermi level in the static crystal's bands, which is crude at 10²¹ per cm³. Phonon drag and polarons are left out, and whether the crystal can be so doped or so heated isn't calculated."], "caution": "Some of these results are doubtful; see the notes after them.", "values": {"net_doping_per_cm3": [1e+18, 1e+19, 1e+20, 1e+21], "seebeck_coefficient_microvolt_per_K": {"300 K": [-194, -71, -62, -83], "600 K": [-116, -164, -142, -147], "900 K": [33, -152, -233, -189]}, "seebeck_coefficient_with_scattering_by_density_of_states_microvolt_per_K": {"300 K": [-130, -10, 64, 18], "600 K": [-101, -58, 38, 83], "900 K": [-4, -58, -6, 78]}, "seebeck_coefficient_by_axis_microvolt_per_K": {"a": {"300 K": [-193, -69, -54, -79], "600 K": [-112, -156, -125, -138], "900 K": [48, -130, -210, -179]}, "c": {"300 K": [-215, -89, -125, -93], "600 K": [-180, -250, -247, -172], "900 K": [-134, -338, -346, -219]}}, "conductivity_over_relaxation_time_1e18_per_ohm_m_s": {"300 K": [0.34, 2.2, 7.9, 33], "600 K": [0.42, 1.6, 6.8, 33], "900 K": [1.1, 1.3, 5.5, 33]}, "conductivity_over_relaxation_time_by_axis_1e18_per_ohm_m_s": {"a": {"300 K": [0.49, 3.1, 10, 37], "600 K": [0.59, 2.2, 8.7, 37], "900 K": [1.6, 1.7, 6.8, 36]}, "c": {"300 K": [0.052, 0.42, 2.9, 26], "600 K": [0.081, 0.37, 2.9, 26], "900 K": [0.29, 0.42, 2.8, 26]}}, "undoped_seebeck_coefficient_microvolt_per_K": {"300 K": -34, "600 K": 2, "900 K": 58}, "undoped_seebeck_coefficient_with_scattering_by_density_of_states_microvolt_per_K": {"300 K": -93, "600 K": -50, "900 K": 6}, "undoped_seebeck_coefficient_by_axis_microvolt_per_K": {"a": {"300 K": -35, "600 K": 5, "900 K": 72}, "c": {"300 K": -4, "600 K": -42, "900 K": -98}}, "undoped_conductivity_over_relaxation_time_1e18_per_ohm_m_s": {"300 K": 0.036, "600 K": 0.37, "900 K": 1.2}, "undoped_conductivity_over_relaxation_time_by_axis_1e18_per_ohm_m_s": {"a": {"300 K": 0.051, "600 K": 0.52, "900 K": 1.6}, "c": {"300 K": 0.0058, "600 K": 0.069, "900 K": 0.29}}, "undoped_carriers_of_each_sign_per_cm3": {"300 K": 5.4e+16, "600 K": 9e+17, "900 K": 4.7e+18}, "fermi_level_above_the_conduction_band_bottom_eV": {"300 K": [0.02, 0.13, 0.31, 0.46], "600 K": [-0.04, 0.08, 0.25, 0.43], "900 K": [-0.08, -0.02, 0.17, 0.38]}, "conductivity_mass_in_electron_masses": {"300 K": [0.082, 0.13, 0.36, 0.85], "600 K": [0.14, 0.18, 0.42, 0.85], "900 K": [0.31, 0.34, 0.52, 0.86]}, "seebeck_mass_in_electron_masses": {"300 K": [0.093, 0.11, 0.46, 2.9], "600 K": [0.13, 0.17, 0.61, 3.0], "900 K": [0.39, 0.44, 0.95, 2.9]}, "highest_power_factor_over_relaxation_time_1e10_W_per_m_K2_s": {"300 K": 23, "600 K": 71, "900 K": 120}, "doping_at_that_power_factor_per_cm3": {"300 K": 1e+21, "600 K": 1e+21, "900 K": 1e+21}, "seebeck_coefficient_at_that_power_factor_microvolt_per_K": {"300 K": -83, "600 K": -147, "900 K": -189}, "with_a_coefficient_of_at_least_100_microvolt_per_K": {"highest_power_factor_over_relaxation_time_1e10_W_per_m_K2_s": {"300 K": 1.4}, "doping_at_that_power_factor_per_cm3": {"300 K": 2e+18}, "seebeck_coefficient_at_that_power_factor_microvolt_per_K": {"300 K": -145}}, "gap_of_these_bands_eV": 0.14}, "structure": {"cell": {"a": 4.58, "c": 7.959}, "sites": [["Ca", "2a", 0, 0, 0], ["Pd", "2c", "1/3", "2/3", 0.25], ["Te", "2d", "1/3", "2/3", 0.75]], "relaxed_in": "r²SCAN", "starting_structure": "a calculated one, made by putting other elements into a structure from the Materials Project or the Crystallography Open Database and relaxing it with the learned potential PET-OMat"}, "ground_state": {"method": "r²SCAN", "program": "dft", "energy_above_hull_meV_per_atom": 79, "magnetic_order": "none"}, "notes_on_the_results": {"notes": ["The bands are r²SCAN's, corrected by a fit to HSE06's own levels at 62 k-points. Near the edges the fit misses a point that is left out of it by about 26 meV, on average.", "The bands have a gap of 0.14 eV, against a gap of 0.02 eV in r²SCAN with spin–orbit coupling. A narrow gap or an overlap can change much with the method, and these results with it.", "Within 0.3 eV of their bottom, the conduction bands have minima at Γ (one valley).", "If the real crystal has a gap, even HSE06 may leave it too narrow or closed, since the structure was relaxed without one, which can move the bonds that set it.", "The undoped crystal's own electrons and holes change the coefficient by 10 μV/K or more up to 10¹⁸ per cm³ at 600 K and up to 10¹⁹ at 900 K, and the second set's often at heavier doping and lower temperature too. Those values, of which some even have their sign reversed, hang on the gap, and on giving electrons and holes the same relaxation time.", "The undoped values hang on the gap, and the coefficient above all on the assumption that electrons and holes have the same relaxation time. At 600 K the two sets disagree even in its sign, so the bands alone don't settle it. At 300 K they hold only for a perfect crystal, since a real one's defects can outnumber so few carriers.", "The highest power factor is sought among the dopings of 10¹⁷ to 10²¹ per cm³ that give the coefficient the carriers' own sign, and leave the Fermi level within 0.5 eV of the gap. At 300, 600 and 900 K it is still rising at one of those limits. At 300 K its coefficient is under 100 μV/K in size, so the carriers' own conduction of heat would leave a poor thermoelectric.", "The remaining notes are on the crystal's structure and ground state.", "The ground state's bands, in r²SCAN, touch or overlap only slightly, and that functional can close a real gap."]}, "run_times": {"this_property": ["r²SCAN+SOC single point with band energies, 6 runs (6 atoms, 486 k-points): from 9 s (bands at 12 k-points) to 19 s (bands at 30 k-points) on 16 vCPUs, summing to 78 s.", "Gaussian-process model of a hybrid's correction to the bands, 5 runs: 1 to 2 s each on 4 vCPUs, summing to 6 s.", "HSE06+SOC single point with band energies, 4 runs (6 atoms, 48 k-points, light settings): from 56 s (bands at 12 k-points) to 2.8 min (bands at 18 k-points) on 16 vCPUs, summing to 6.2 min.", "BoltzTraP2, band interpolation and Boltzmann transport (6 atoms, 6 bands, 68 irreducible k-points): 11 s on 4 vCPUs (AMD EPYC).", "BoltzTraP2, band interpolation and search for valleys (6 atoms, 6 bands, 68 irreducible k-points): 7 s on 4 vCPUs (AMD EPYC).", "Together these used 2.0 vCPU-hours."]}}